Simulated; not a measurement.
{"formula": "Fe2AuAl3", "space_group": "P4/mmm", "property": "surface energy and work function", "of": {"face": "(1 0 0)", "terminations": ["Fe2Au, with 3 Al at 1.49 Å beneath it as cut", "3 Al, with Fe2Au at 1.49 Å beneath it as cut"]}, "method": {"name": "r²SCAN on a slab", "program": "dft", "known_error": "In our r²SCAN tests on four faces of Fe and Ni, work functions were 0.25 to 1.0 eV too low, and Fe's mean surface energy matched measurement; other magnets' are untested."}, "notes": ["The slab was started in the crystal's magnetic order, and no other was tried at the face.", "The surface stress is rough: in our test on one face of a metal, it went from 0.8 to 1.9 N/m with the mesh and the thickness.", "The moments are sizes, for each element's outermost atoms, however deep those lie. Each is within a sphere whose radius is about 0.4 of its atom's shortest bond, so a change in that bond at the face changes the value by that alone.", "The cut breaks 29.7 Fe–Al (2.46 to 2.55 Å), 14.9 Au–Al (2.76 Å), 11.1 Al–Al (2.97 Å) and 3.7 Au–Au (2.97 Å) bonds per nm², for the two new faces together.", "The slab's two sides differ, so its energy and stress are their means, and any pair of numbers is in the order of the terminations.", "The slab is bare and stoichiometric. A learned potential (PET-OMat) chose its cut and starting positions, from which r²SCAN relaxed it, with its middle held. A reconstruction may have been missed, and no other thickness was tried.", "The values leave out spin–orbit coupling.", "The remaining notes are on the crystal's structure and ground state.", "r²SCAN puts the magnetic metals Cr, Fe and Co too low in energy beside many of their compounds, so one that has been made can seem unstable, most of all where that element is among its competing phases.", "r²SCAN can give a metal moments that are too large, or that the real one lacks, and can choose the wrong order."], "values": {"mean_surface_energy_J_per_m2": 1.89, "work_function_eV": [4.45, 3.61], "mean_tensile_surface_stress_averaged_over_directions_N_per_m": 1.8, "outer_atoms_move_out_from_slab_middle_A": [{"Fe": 0.14, "Au": -0.03}, {"Al": {"least": -0.3, "greatest": -0.03}}], "moment_within_spheres_of_topmost_atoms_μB": [{"Fe": 2.83}, {"Fe": 1.48}], "their_moment_within_spheres_in_the_crystal_μB": [{"Fe": 1.65}, {"Fe": 1.65}]}, "structure": {"cell": {"a": 2.972, "c": 9.06}, "sites": [["Fe", "2g", 0, 0, 0.34], ["Au", "1a", 0, 0, 0], ["Al", "1d", 0.5, 0.5, 0.5], ["Al", "2h", 0.5, 0.5, 0.1982]], "relaxed_in": "r²SCAN", "starting_structure": "a calculated one from the Alexandria database", "slab": {"atoms": 48, "thickness_A": 11.9, "surface_cell": {"a": 5.94, "b": 9.06, "gamma": 90.0}}}, "ground_state": {"method": "r²SCAN", "program": "dft", "energy_above_hull_meV_per_atom": 119, "magnetic_order": "antiferromagnetic"}, "notes_on_the_results": {"notes": ["Another cut of this face gives 1.74 J/m²."]}, "run_times": {"this_property": ["The learned potential PET-OMat, first guess at the structure, which DFT may not use (12 atoms): 15 s on 4 vCPUs (Intel Xeon).", "The learned potential PET-OMat, screening and relaxations of candidate slabs, 4 runs: from 50 s (at most 96 atoms, 1 face) to 3.1 min (at most 96 atoms, 12 faces) on 16 vCPUs, summing to 6.2 min.", "r²SCAN relaxation in a fixed cell, 6 runs (spin-polarised, cell with vacuum): from 33 s (24 atoms, 81 k-points, 4 steps) to 15 min (96 atoms, 14 k-points, 9 steps) on 16 vCPUs (Intel Xeon), summing to 36 min.", "r²SCAN single point, 11 runs (spin-polarised): from 23 s (12 atoms, 1,352 k-points) to 8.7 min (96 atoms, 30 k-points, cell with vacuum) on 16 vCPUs (Intel Xeon), summing to 32 min.", "Together these used 20 vCPU-hours.", "These runs were for 6 cuts of its faces together."]}}